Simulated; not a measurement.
{"formula": "Na(CH4ON2)Cl·H2O", "space_group": "C2", "property": "dielectric response", "method": {"name": "r²SCAN perturbation theory for the field, and r²SCAN+rVV10 finite displacements for the vibrations, at 0 K", "program": "dft"}, "notes": ["Harmonic stretches of bonds to H lie several per cent above the real ones.", "Any group that turns in the real crystal, and would add to the static permittivity, is held here in one orientation.", "The indices and the reflectance, at normal incidence, hold well below the gap and above the vibrations, and the polarisability is by Clausius and Mossotti's relation. A single permittivity is a mean over directions, and the single index and the reflectance follow from the mean electronic permittivity. The principal indices are listed lowest first, and the birefringence is their spread.", "Tensors have x along a and y in the plane of a and b, and a Born tensor is that of the atom at its site's listed position, with a row for each direction of the field. An element's sites are numbered in the structure's order.", "The listed frequencies are harmonic, at Γ and transverse, with each degenerate set given once. Stability away from Γ wasn't calculated.", "The static permittivity is for a cell that keeps its shape, so it leaves out any part from a piezoelectric strain.", "The remaining notes are on the crystal's structure and ground state.", "The gap in r²SCAN+rVV10 is typically 20 to 30% too narrow, by our tests."], "structure": {"cell": {"a": 18.275, "b": 5.074, "c": 6.353, "beta": 109.27}, "sites": [["Na", "4c", 0, 0, 0.2379], ["C", "4c", 0.1622, 0.7943, 0.1704], ["O", "2a", 0, 0.3517, 0], ["O", "2b", 0, 0.6836, 0.5], ["O", "4c", 0.0895, 0.8001, 0.0839], ["N", "4c", 0.1976, 0.6233, 0.3338], ["N", "4c", 0.2073, 0.963, 0.105], ["H", "4c", 0.0433, 0.4763, 0.0413], ["H", "4c", 0.0441, 0.563, 0.5461], ["H", "4c", 0.165, 0.4971, 0.389], ["H", "4c", 0.1823, 0.0683, 0.9642], ["H", "4c", 0.2559, 0.6006, 0.3861], ["H", "4c", 0.2343, 0.4527, 0.8289], ["Cl", "4c", 0.117, 0.2161, 0.6066]], "relaxed_in": "r²SCAN+rVV10", "starting_structure": "a measured one from the Crystallography Open Database"}, "values": {"static_permittivity": 4.28, "electronic_permittivity": 2.31, "ionic_permittivity": 1.97, "refractive_index": 1.52, "principal_refractive_indices": [1.488, 1.504, 1.568], "birefringence": 0.08, "reflectance_below_the_gap": 0.043, "electronic_polarisability_Å3_per_formula_unit": 10.1, "static_permittivity_tensor": [[4.14, 0, 0.06], [0, 4.34, 0], [0.06, 0, 4.38]], "electronic_permittivity_tensor": [[2.42, 0, 0.09], [0, 2.26, 0], [0.09, 0, 2.25]], "born_charges_e": [{"site": "Na", "mean": 1.11, "tensor": [[1.2, -0.02, 0.05], [-0.01, 1.04, 0.04], [0.06, 0.07, 1.08]]}, {"site": "C", "mean": 1.87, "tensor": [[2.46, 0.37, 0.51], [0.46, 1.56, -0.92], [0.47, -1.04, 1.59]]}, {"site": "O1", "mean": -1.09, "tensor": [[-1.25, 0, -0.13], [0, -1.04, 0], [-0.14, 0, -0.99]]}, {"site": "O2", "mean": -1.08, "tensor": [[-1.26, 0, -0.16], [0, -1.13, 0], [-0.14, 0, -0.84]]}, {"site": "O3", "mean": -1.37, "tensor": [[-2.08, -0.2, -0.58], [-0.12, -0.97, 0.07], [-0.59, 0.09, -1.05]]}, {"site": "N1", "mean": -1.09, "tensor": [[-0.81, 0.04, -0.14], [0.01, -1.14, 0.53], [-0.07, 0.56, -1.31]]}, {"site": "N2", "mean": -1.09, "tensor": [[-1.14, -0.43, 0.15], [-0.39, -1.19, 0.26], [0.17, 0.36, -0.92]]}, {"site": "H1", "mean": 0.58, "tensor": [[0.66, 0.41, 0.11], [0.28, 0.65, 0.12], [0.12, 0.16, 0.41]]}, {"site": "H2", "mean": 0.54, "tensor": [[0.66, -0.35, 0.11], [-0.33, 0.63, -0.11], [0.1, -0.12, 0.34]]}, {"site": "H3", "mean": 0.44, "tensor": [[0.35, 0.21, -0.21], [0.23, 0.52, -0.15], [-0.27, -0.18, 0.45]]}, {"site": "H4", "mean": 0.45, "tensor": [[0.15, -0.01, 0.01], [-0.09, 0.44, -0.23], [0.05, -0.24, 0.75]]}, {"site": "H5", "mean": 0.41, "tensor": [[0.65, 0.04, 0.06], [0.02, 0.26, 0.06], [0.08, 0.09, 0.32]]}, {"site": "H6", "mean": 0.38, "tensor": [[0.45, 0.13, 0.16], [0.13, 0.33, -0.07], [0.12, -0.04, 0.35]]}, {"site": "Cl", "mean": -1.14, "tensor": [[-1.28, 0.03, -0.08], [-0.01, -1.04, 0.21], [-0.11, 0.16, -1.11]]}], "infrared_active_frequencies_cm-1": [64, 64, 72, 76, 91, 91, 103, 106, 115, 130, 135, 142, 153, 167, 167, 171, 181, 184, 191, 192, 194, 200, 206, 233, 266, 303, 339, 351, 425, 435, 478, 511, 533, 536, 538, 565, 588, 589, 599, 615, 635, 645, 724, 728, 780, 783, 800, 1029, 1030, 1069, 1071, 1166, 1176, 1484, 1494, 1588, 1601, 1616, 1637, 1655, 1656, 1680, 1728, 3429, 3430, 3448, 3467, 3494, 3506, 3520, 3529, 3559, 3566, 3573, 3604], "permittivity_that_each_adds": [0.01, 0.03, 0.0, 0.01, 0.02, 0.01, 0.02, 0.03, 0.03, 0.06, 0.01, 0.19, 0.02, 0.03, 0.03, 0.0, 0.14, 0.01, 0.16, 0.02, 0.18, 0.19, 0.01, 0.0, 0.06, 0.0, 0.02, 0.05, 0.22, 0.15, 0.01, 0.01, 0.02, 0.0, 0.0, 0.01, 0.0, 0.0, 0.01, 0.0, 0.0, 0.05, 0.0, 0.0, 0.0, 0.0, 0.01, 0.0, 0.0, 0.0, 0.0, 0.0, 0.0, 0.01, 0.01, 0.0, 0.03, 0.02, 0.01, 0.01, 0.0, 0.0, 0.0, 0.0, 0.0, 0.0, 0.0, 0.0, 0.0, 0.0, 0.01, 0.0, 0.0, 0.0, 0.0], "other_optical_frequencies_cm-1": [], "highest_polar_longitudinal_frequency_cm-1": 3615}, "ground_state": {"method": "r²SCAN+rVV10", "program": "dft", "energy_above_hull_meV_per_atom": 20, "magnetic_order": "none"}, "notes_on_the_results": {"notes": ["Of the 1.97 that the ions add to the mean permittivity, 0.22 comes from the vibration at 425 cm⁻¹ (kinetic energy 88% H), 0.19 from that at 200 cm⁻¹ (39% O, 28% Na and 25% Cl) and 0.19 from that at 142 cm⁻¹ (43% O, 21% Cl, 12% N and 11% Na). The polar vibrations' mean frequency, weighted by what each adds and taken over inverse squares, is 203 cm⁻¹. That leaves out those under 103 cm⁻¹, which together add only 0.08.", "The lowest optical vibration's kinetic energy is 86% N and 11% H, and the highest one's 91% H.", "The remaining notes are on the crystal's structure and ground state.", "Its volume ends 6% smaller than in the measured structure from which it began. The calculation leaves out thermal and zero-point expansion."], "on_the_method": {"known_error": "In our tests against measurements, in r²SCAN, electronic permittivities of main-group and closed-shell compounds were typically 4% too high (65 crystals), and static ones under 20 were 4% off (85, mostly measured at room temperature), but no tested crystal was molecular or hydrogen-bonded."}}, "run_times": {"this_property": ["r²SCAN+rVV10 finite-difference Γ-point phonons with their ground state (26 atoms, 36 k-points): 4.0 min on 16 vCPUs (AMD EPYC).", "r²SCAN DFPT permittivity and Born charges with their ground state (26 atoms, 36 k-points, further k-points of its own for the field's response): 12 s on 16 vCPUs (AMD EPYC).", "Together these used 67 vCPU-minutes."]}}